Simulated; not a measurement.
{"formula": "Al2Np2O5", "space_group": "P4/mmm", "property": "electric field gradients and quadrupole couplings", "method": {"name": "r²SCAN+U (U = 1 eV on Np)", "program": "dft", "known_error": "In our tests on 74 crystals, none a known magnet or with a U, 83 quadrupole couplings lay typically 10% from the measured ones, but small ones can be far off, and in four salts with nearly degenerate d orbitals Fe's Mössbauer splittings were mostly 1.6 to 3 times too large."}, "notes": ["The gradients are for atoms at rest. Vzz is the tensor's principal value of largest size. A coupling is the size of eQVzz/h, for the isotope's tabulated quadrupole moment Q (Stone, IAEA, INDC(NDS)-0833, 2021). A site's number counts its element's sites in the structure's order.", "Spin–orbit coupling is left out, which can move the gradients at and beside Np. In our tests it moved some heavy elements' by next to nothing, and Bi's in Bi₂Se₃ by over half.", "The gradients are those of the magnetic state, whose order, uneven filling of the orbitals or slight distortion can give a site a gradient or an asymmetry that the structure's symmetry forbids. Where it makes a site's atoms differ, the largest is given. An NQR line leaves out the hyperfine field of that order, which would split it.", "The remaining notes are on the crystal's structure and ground state.", "The ground state's moments on neptunium are the spins alone, without the orbital moments that spin–orbit coupling brings. The real moments on neptunium, and their order, may be quite different, or they may vanish.", "r²SCAN+U can choose the wrong magnetic order, or give one to a crystal that really has none."], "caution": "Some of these results are doubtful; see the notes after them.", "values": {"sites": {"Al": {"Vzz_1e21_V_per_m2": 0.42, "asymmetry": 0.81, "Vzz_axis": "along c (towards a neighbouring O)", "isotope": "27Al", "quadrupole_coupling_size_MHz": 1.48, "highest_NQR_line_MHz": 0.403}, "Np1": {"Vzz_1e21_V_per_m2": null}, "Np2": {"Vzz_1e21_V_per_m2": null}, "O1": {"Vzz_1e21_V_per_m2": -1.16, "asymmetry": 0.91, "isotope": "17O", "quadrupole_coupling_size_MHz": 0.72, "highest_NQR_line_MHz": 0.193}, "O2": {"Vzz_1e21_V_per_m2": -1.5, "asymmetry": 0.97, "isotope": "17O", "quadrupole_coupling_size_MHz": 0.93, "highest_NQR_line_MHz": 0.247}}}, "structure": {"cell": {"a": 3.751, "c": 7.38}, "sites": [["Al", "2g", 0, 0, 0.2562], ["Np", "1c", 0.5, 0.5, 0], ["Np", "1d", 0.5, 0.5, 0.5], ["O", "1a", 0, 0, 0], ["O", "4i", 0, 0.5, 0.2526]], "relaxed_in": "r²SCAN+U (U = 1 eV on Np)", "starting_structure": "a calculated one from the Open Quantum Materials Database"}, "ground_state": {"method": "r²SCAN+U", "program": "dft", "energy_above_hull_meV_per_atom": 98, "magnetic_order": "antiferromagnetic"}, "notes_on_the_results": {"notes": ["In 10²¹ V/m², Vzz comes out as −5.68 (asymmetry 0.46) at Np1 and −18.0 (asymmetry 0.28) at Np2. That isn't given as a value, since the f shell may be partly filled, and this calculation can't be relied on for which of its orbitals are filled.", "By Löwdin's projections, Al's p orbital along the axis of Vzz holds 0.58 electrons, and the two across it 0.45 each on average. These counts move charge from anions to cations, so they compare only between sites with like neighbours, and to about 0.03 electron. In our tests an imbalance of under 0.2 electron followed the gradient poorly.", "Where the asymmetry is near 1, Vzz's sign and axis say little.", "The remaining notes are on the crystal's structure and ground state.", "The lowest calculated mixture of competing phases rests on the fitted energy of Np, with which that metal's compounds can be off by 1 eV for each of its atoms. Alloys and other metal-rich compounds of Np are left out in r²SCAN+U, and one of them might lower the mixture.", "An order of the f orbitals strains the crystal by up to 0.3% and shifts atoms by up to 0.02 Å, which is averaged out in the structure that is given.", "The electrons with a U may settle in several states, and this is the lowest that a search found in this cell."]}, "run_times": {"this_property": ["r²SCAN+U single point with electric field gradients (18 atoms, 192 k-points, spin-polarised): 28 s on 16 vCPUs (Intel Xeon).", "r²SCAN+U single point (18 atoms, 192 k-points, spin-polarised): 29 s on 16 vCPUs (Intel Xeon).", "Together these used 15 vCPU-minutes."]}}